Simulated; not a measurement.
{"formula": "Au6AlBi", "space_group": "P4/mmm", "property": "orbital make-up of the electronic states", "method": {"name": "r²SCAN, with Löwdin's projections of the states", "program": "our DFT code", "known_error": "In our tests on 61 crystals, our DFT code and VASP agreed within 0.05 eV on a centre and 1 point on a share nine times in ten, but another choice of orbitals often changes a share by 10 to 60% of itself, and typically moves a centre by 0.1 eV, or by 0.3 for an early metal's d and 0.7 for a metal's p."}, "notes": ["Our DFT code projects the states on free atoms' orbitals, made orthogonal by Löwdin's method, and our own script averages over energy, so counts and shares are approximate.", "A shell's centre is the mean energy of the middle 80% of its filled states, over all its element's atoms, and its marks are the means around their 10% and 90% points. Its count includes its share of the bonds, so a formally empty shell has one too.", "Energies are from the Fermi level, and states are counted down to −12 eV, or −17 for Al 3p, Bi 6s and Bi 6p. A shell may have gaps between its marks, so its centre is a mean and needn't be a level. Weight in a distant band can pull a mark far out, and the centre too.", "Densities of states are of both spins, and are converged to about 5%, except beside narrow peaks and in dips. Those at the Fermi level are averaged over about 0.1 eV, so beside a steep edge they take in its tail.", "The rest of the states lies in shells that aren't named, such as most elements' outer s, or in no orbital, as between the atoms. Most metals' empty p shells aren't projected on, so their neighbours' counts and shares take in part of that weight.", "These states are calculated without spin–orbit coupling, which would split Au 5d and Bi 6p."], "structure": {"cell": {"a": 3.946, "c": 10.352}, "sites": [["Au", "2g", 0, 0, 0.3676], ["Au", "4i", 0, 0.5, 0.1658], ["Al", "1c", 0.5, 0.5, 0], ["Bi", "1d", 0.5, 0.5, 0.5]], "relaxed_in": "r²SCAN", "starting_structure": "a calculated one from the Alexandria database"}, "values": {"filled_shells": {"Au 5d": {"electrons_per_atom": 9.7, "centre_eV": -4.71, "lower_mark_eV": -6.5, "upper_mark_eV": -2.9}, "Al 3p": {"electrons_per_atom": 2.3, "centre_eV": -4.55, "lower_mark_eV": -7.5, "upper_mark_eV": -0.7}, "Bi 6s": {"electrons_per_atom": 2.0, "centre_eV": -11.12, "lower_mark_eV": -12.3, "upper_mark_eV": -4.7}, "Bi 6p": {"electrons_per_atom": 3.2, "centre_eV": -3.27, "lower_mark_eV": -6.5, "upper_mark_eV": -0.5}}, "states_at_the_fermi_level_per_eV_per_atom": 0.34, "mean_states_per_eV_per_atom_in_ranges_from_the_fermi_level": {"−1.5 to 0 eV": 0.32, "−0.3 to 0 eV": 0.32, "0 to 0.3 eV": 0.37, "0 to 1.5 eV": 0.36}, "shares_at_the_fermi_level_percent": {"Bi 6p": 28, "Au 5d": 23, "Al 3p": 17, "the rest": 31}, "states_at_the_fermi_level_per_eV_per_atom_of_its_element": {"Au 5d": 0.1, "Al 3p": 0.46, "Bi 6s": 0.01, "Bi 6p": 0.76}}, "ground_state": {"method": "r²SCAN", "program": "our DFT code", "energy_above_hull_meV_per_atom": 47, "magnetic_order": "none"}, "notes_on_the_results": {"notes": ["Within 1.5 eV of the Fermi level the density of states, per eV and atom and averaged over about 0.1 eV, is highest (0.40) at +0.25 eV. Within 1.5 eV of the Fermi level it is lowest (0.26) at −0.40 eV."]}, "run_times": {"this_property": ["Our DFT code, r²SCAN single point with density of states (8 atoms, 324 k-points, 2,023-point k-mesh for the density of states): 13 s on 16 vCPUs (AMD EPYC)."]}}